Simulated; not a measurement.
{"formula": "Zr2PtSi", "space_group": "Amm2", "property": "plasma frequency and Fermi velocity", "method": {"name": "r²SCAN", "program": "The DFT code and BoltzTraP2 26.3.1", "known_error": "In our tests on 28 metals, its plasma frequencies missed the measured ones by 13% in the median and were mostly too high, most of all in the magnets Fe and FeSn, at 1.7 and 2.6 times the measured."}, "notes": ["BoltzTraP2 interpolated the bands from 469 irreducible k-points. The sums over the Fermi surface are at 300 K, without spin–orbit coupling. The plasma frequency is Drude's, unscreened. All electrons are taken to have one mean free path λ, which isn't calculated. Correlations that make electrons heavier are left out."], "values": {"plasma_frequency_eV": 3.93, "rms_fermi_velocity_1e5_m_per_s": 3.53, "resistivity_times_mean_free_path_1e-16_ohm_m2": 11.7, "lowest_plasma_frequency_eV": 2.85, "highest_plasma_frequency_eV": 4.69, "resistivity_times_mean_free_path_along_best_axis_1e-16_ohm_m2": 8.13, "resistivity_times_mean_free_path_along_worst_axis_1e-16_ohm_m2": 20.6}, "structure": {"cell": {"a": 3.88, "b": 3.774, "c": 10.273}, "sites": [["Zr", "2a", 0, 0, 0], ["Zr", "2b", 0.5, 0, 0.2951], ["Pt", "2a", 0, 0, 0.7212], ["Si", "2b", 0.5, 0, 0.5636]], "relaxed_in": "r²SCAN", "starting_structure": "a calculated one from the Alexandria database"}, "ground_state": {"method": "r²SCAN", "program": "dft", "energy_above_hull_meV_per_atom": 77, "magnetic_order": "none"}, "notes_on_the_results": {"notes": ["The plasma frequency is 4.69 eV along a, 4.02 along b and 2.85 along c, with a root mean square of 3.93. On their own k-mesh, these sums have 0.89 states per eV and atom at the Fermi level.", "The resistivity times λ is 8.13 × 10⁻¹⁶ Ω m² along a, 11.7 along b and 20.6 along c, with a harmonic mean of 11.7."]}, "run_times": {"this_property": ["r²SCAN single point with band energies, 3 runs (4 atoms, 576 k-points): from 18 s (bands at 170 k-points) to 24 s (bands at 469 k-points) on 4 vCPUs, summing to 64 s.", "BoltzTraP2, band interpolation and Boltzmann transport, 2 runs (4 atoms, 4 bands): 3 s (170 irreducible k-points) and 4 s (469 irreducible k-points) on 4 vCPUs (AMD EPYC).", "Together these used 4.7 vCPU-minutes."]}}